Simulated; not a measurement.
{"formula": "Ag2MgGeSe4", "space_group": "I-4", "property": "Seebeck coefficient against doping and temperature", "of": {"carriers": "electrons"}, "method": {"name": "Boltzmann equation at a constant relaxation time, on r²SCAN's bands with spin–orbit coupling and without rVV10", "program": "The DFT code and BoltzTraP2 26.3.1", "known_error": "In our tests on 18 doped crystals with gaps under 1 eV in r²SCAN, it missed 76 measured coefficients by 24 μV/K in the median, and nine in ten by under 100."}, "notes": ["BoltzTraP2 interpolated the bands from 246 k-points that symmetry leaves distinct, and misses further points near the edges by about 3 meV.", "Each mass is that of one parabolic band with as many electrons and the same conductivity or Seebeck coefficient. Those are of the electrons alone, and count the undoped crystal's own among them.", "The values without an axis are for grains of all orientations side by side.", "While one sign of carrier conducts, the coefficient depends on how the relaxation time changes with energy, and not on its length. The second set of values has scattering in proportion to the density of states, which in doped crystals missed measurements by more, nearly always falling short, and sometimes had the wrong sign.", "Doping only moves the Fermi level in the static crystal's bands, which is crude at 10²¹ per cm³. Phonon drag and polarons are left out, and whether the crystal can be so doped or so heated isn't calculated.", "The remaining notes are on the crystal's structure and ground state.", "r²SCAN+rVV10 puts Cu's and Ag's filled d levels too high, so such a compound's gap is typically 0.6 to 1.1 eV too narrow, and can close."], "caution": "Some of these results are doubtful; see the notes after them.", "structure": {"cell": {"a": 5.997, "c": 11.311}, "sites": [["Ag", "2a", 0, 0, 0], ["Ag", "2c", 0, 0.5, 0.25], ["Mg", "2b", 0, 0, 0.5], ["Ge", "2d", 0, 0.5, 0.75], ["Se", "8g", 0.2252, 0.2665, 0.63]], "relaxed_in": "r²SCAN+rVV10", "starting_structure": "a calculated one from the Alexandria database"}, "values": {"net_doping_per_cm3": [1e+18, 1e+19, 1e+20, 1e+21], "seebeck_coefficient_microvolt_per_K": {"300 K": [-247, -91, -29, null], "600 K": [-340, -162, -69, null], "900 K": [-406, -224, -113, null]}, "seebeck_coefficient_with_scattering_by_density_of_states_microvolt_per_K": {"300 K": [-194, -51, 9, null], "600 K": [-278, -103, 12, null], "900 K": [-332, -147, -5, null]}, "seebeck_coefficient_by_axis_microvolt_per_K": {"a": {"300 K": [-247, -92, -30, null], "600 K": [-341, -162, -73, null], "900 K": [-408, -227, -121, null]}, "c": {"300 K": [-246, -90, -27, null], "600 K": [-339, -160, -60, null], "900 K": [-400, -217, -95, null]}}, "conductivity_over_relaxation_time_1e18_per_ohm_m_s": {"300 K": [0.18, 1.6, 10, null], "600 K": [0.16, 1.5, 9.5, null], "900 K": [0.14, 1.3, 8.4, null]}, "conductivity_over_relaxation_time_by_axis_1e18_per_ohm_m_s": {"a": {"300 K": [0.18, 1.6, 10, null], "600 K": [0.16, 1.5, 9.6, null], "900 K": [0.14, 1.3, 8.6, null]}, "c": {"300 K": [0.19, 1.7, 10, null], "600 K": [0.17, 1.5, 9.3, null], "900 K": [0.14, 1.3, 8.0, null]}}, "undoped_seebeck_coefficient_microvolt_per_K": {"600 K": -633, "900 K": -438}, "undoped_seebeck_coefficient_with_scattering_by_density_of_states_microvolt_per_K": {"600 K": -804, "900 K": -516}, "undoped_seebeck_coefficient_by_axis_microvolt_per_K": {"a": {"600 K": -640, "900 K": -440}, "c": {"600 K": -619, "900 K": -435}}, "undoped_conductivity_over_relaxation_time_1e18_per_ohm_m_s": {"600 K": 0.00036, "900 K": 0.017}, "undoped_conductivity_over_relaxation_time_by_axis_1e18_per_ohm_m_s": {"a": {"600 K": 0.00035, "900 K": 0.017}, "c": {"600 K": 0.00037, "900 K": 0.018}}, "undoped_carriers_of_each_sign_per_cm3": {"600 K": 2000000000000000.0, "900 K": 1.1e+17}, "fermi_level_above_the_conduction_band_bottom_eV": {"300 K": [0.0, 0.1, 0.39, null], "600 K": [-0.07, 0.08, 0.36, null], "900 K": [-0.17, 0.03, 0.31, null]}, "conductivity_mass_in_electron_masses": {"300 K": [0.16, 0.17, 0.28, null], "600 K": [0.18, 0.19, 0.3, null], "900 K": [0.21, 0.22, 0.34, null]}, "seebeck_mass_in_electron_masses": {"300 K": [0.14, 0.15, 0.21, null], "600 K": [0.15, 0.16, 0.25, null], "900 K": [0.17, 0.18, 0.3, null]}, "highest_power_factor_over_relaxation_time_1e10_W_per_m_K2_s": {"300 K": 2.7, "600 K": 9.5, "900 K": 18}, "doping_at_that_power_factor_per_cm3": {"300 K": 2e+20, "600 K": 3e+20, "900 K": 4e+20}, "seebeck_coefficient_at_that_power_factor_microvolt_per_K": {"300 K": -40, "600 K": -72, "900 K": -96}, "with_a_coefficient_of_at_least_100_microvolt_per_K": {"highest_power_factor_over_relaxation_time_1e10_W_per_m_K2_s": {"300 K": 1.4, "600 K": 4.0, "900 K": 17}, "doping_at_that_power_factor_per_cm3": {"300 K": 5e+18, "600 K": 2e+19, "900 K": 3e+20}, "seebeck_coefficient_at_that_power_factor_microvolt_per_K": {"300 K": -134, "600 K": -132, "900 K": -100}}, "gap_of_these_bands_eV": 0.98}, "ground_state": {"method": "r²SCAN+rVV10", "program": "dft", "energy_above_hull_meV_per_atom": 29, "magnetic_order": "none"}, "notes_on_the_results": {"notes": ["The bands have a gap of 0.98 eV, against a gap of 1.02 eV without spin–orbit coupling.", "Within 0.3 eV of their bottom, the conduction bands have minima at Γ (one valley).", "The undoped values hang on the gap, and the coefficient above all on the assumption that electrons and holes have the same relaxation time. At 600 K they hold only for a perfect crystal, since a real one's defects can outnumber so few carriers. At 600 K the coefficient can be tens of μV/K off, since the sums count no state over 18 kT from the Fermi level. At 300 K the gap is too wide for the sums to give them.", "A null Seebeck coefficient at one doping is where the Fermi level would lie over 0.5 eV beyond the gap, which wasn't calculated.", "The highest power factor is sought among the dopings of 10¹⁷ to 10²¹ per cm³ that give the coefficient the carriers' own sign, and leave the Fermi level within 0.5 eV of the gap. At 300, 600 and 900 K it is still rising at one of those limits. At 300, 600 and 900 K its coefficient is under 100 μV/K in size, so the carriers' own conduction of heat would leave a poor thermoelectric."]}, "run_times": {"this_property": ["r²SCAN single point, 2 runs (8 atoms): 6 s (4×4×4 k-mesh) and 15 s (200 k-points) on 4 vCPUs (AMD EPYC).", "r²SCAN single point with band energies, 2 runs (8 atoms, 4×4×4 k-mesh): 7 s (bands at 3 k-points) and 20 s (bands at 62 k-points) on 4 vCPUs (AMD EPYC).", "r²SCAN+SOC single point with band energies, 4 runs (8 atoms, 4×4×4 k-mesh): from 13 s (bands at 15 k-points) to 48 s (bands at 127 k-points) on 16 vCPUs (AMD EPYC), summing to 2.0 min.", "BoltzTraP2, band interpolation and Boltzmann transport (8 atoms, 10 bands, 246 irreducible k-points): 13 s on 4 vCPUs (AMD EPYC).", "BoltzTraP2, band interpolation and search for valleys (8 atoms, 10 bands, 246 irreducible k-points): 13 s on 4 vCPUs (AMD EPYC).", "Together these used 37 vCPU-minutes."]}}